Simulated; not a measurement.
{"formula": "Ti3MnAl2", "space_group": "Cmmm", "property": "electric field gradients and quadrupole couplings", "method": {"name": "r²SCAN", "program": "dft", "known_error": "In our tests on 74 crystals, none a known magnet or with a U, 83 quadrupole couplings lay typically 10% from the measured ones, but small ones can be far off, and in four salts with nearly degenerate d orbitals Fe's Mössbauer splittings were mostly 1.6 to 3 times too large."}, "notes": ["The gradients are for atoms at rest. Vzz is the tensor's principal value of largest size. A coupling is the size of eQVzz/h, for the isotope's tabulated quadrupole moment Q (Stone, IAEA, INDC(NDS)-0833, 2021). A site's number counts its element's sites in the structure's order.", "The gradients are those of the magnetic state, whose order, uneven filling of the orbitals or slight distortion can give a site a gradient or an asymmetry that the structure's symmetry forbids. Where it makes a site's atoms differ, the largest is given. An NQR line leaves out the hyperfine field of that order, which would split it."], "caution": "Some of these results are doubtful; see the notes after them.", "values": {"sites": {"Ti1": {"Vzz_1e21_V_per_m2": 2.2, "asymmetry": 0.1, "isotope": "49Ti", "quadrupole_coupling_size_MHz": 13.2, "highest_NQR_line_MHz": 2.82}, "Ti2": {"Vzz_1e21_V_per_m2": -1.2, "asymmetry": 0.73, "isotope": "49Ti", "quadrupole_coupling_size_MHz": 7.19, "highest_NQR_line_MHz": 1.45}, "Mn": {"Vzz_1e21_V_per_m2": -0.44, "asymmetry": 0.99, "isotope": "55Mn", "quadrupole_coupling_size_MHz": 3.53, "highest_NQR_line_MHz": 0.935}, "Al1": {"Vzz_1e21_V_per_m2": 0.87, "asymmetry": 0.11, "Vzz_axis": "along c", "isotope": "27Al", "quadrupole_coupling_size_MHz": 3.09, "highest_NQR_line_MHz": 0.924}, "Al2": {"Vzz_1e21_V_per_m2": -0.75, "asymmetry": 0.52, "Vzz_axis": "along a", "isotope": "27Al", "quadrupole_coupling_size_MHz": 2.66, "highest_NQR_line_MHz": 0.761}, "Al3": {"Vzz_1e21_V_per_m2": 0.67, "asymmetry": 0.67, "Vzz_axis": "along a", "isotope": "27Al", "quadrupole_coupling_size_MHz": 2.37, "highest_NQR_line_MHz": 0.661}}}, "structure": {"cell": {"a": 4.423, "b": 13.212, "c": 6.165}, "sites": [["Ti", "4k", 0, 0, 0.2409], ["Ti", "8n", 0, 0.3268, 0.2309], ["Mn", "4i", 0, 0.1633, 0], ["Al", "2b", 0.5, 0, 0], ["Al", "2c", 0.5, 0, 0.5], ["Al", "4j", 0, 0.1644, 0.5]], "relaxed_in": "r²SCAN", "starting_structure": "a calculated one from the Alexandria database"}, "ground_state": {"method": "r²SCAN", "program": "dft", "energy_above_hull_meV_per_atom": 96, "magnetic_order": "ferrimagnetic"}, "notes_on_the_results": {"notes": ["By Löwdin's projections, Al1's p orbital along the axis of Vzz holds 0.81 electrons, and the two across it 0.94 each on average; Al2's p orbital along the axis of Vzz holds 0.87 electrons, and the two across it 0.84 each on average; Al3's p orbital along the axis of Vzz holds 0.84 electrons, and the two across it 0.90 each on average. These counts move charge from anions to cations, so they compare only between sites with like neighbours, and to about 0.03 electron. In our tests an imbalance of under 0.2 electron followed the gradient poorly.", "At Ti1, Ti2 and Mn, a coarser mesh of k-points may change the gradient by up to a quarter, or by 0.04 × 10²¹ V/m² where it is small.", "Where the asymmetry is near 1, Vzz's sign and axis say little.", "The remaining notes are on the crystal's structure and ground state.", "DFT often gives a metal weak moments that the real one lacks, so this one's may not be real."]}, "run_times": {"this_property": ["r²SCAN single point with electric field gradients, 2 runs (12 atoms, spin-polarised): 43 s (480 k-points) and 72 s (1,050 k-points) on 16 vCPUs (AMD EPYC).", "r²SCAN single point (12 atoms, 480 k-points, spin-polarised): 55 s on 16 vCPUs (Intel Xeon).", "Together these used 45 vCPU-minutes."]}}